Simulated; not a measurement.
{"material": "Pm-3m TiIr₃(100) on P6₃/mcm Sc₅Ge₃(10-10)", "family": "joints between two conductors", "design": {"substrate": "Sc5Ge3", "film": "TiIr3", "fit": 1}, "method": "One abrupt interface between two stoichiometric slabs in vacuum, at 0 K, with the film strained to the substrate. Indices are on the axes of each space group's standard setting. Each crystal was relaxed beforehand in r²SCAN+rVV10 in VASP. The learned potential PET-MAD ranked its faces and endings, and with D3 chose the arrangement, and but for magnetic metals and some other magnets set the film's thinning and inner displacements and each slab's far face, which DFT holds as they are. r²SCAN+rVV10 in our DFT code (PAW, 480 eV, dipole correction) relaxed up to 6 Å on each side of the interface, and the same atoms of each slab alone, for up to three pairs of endings. The values are those of the pair with the highest work of separation less the cost of its two cuts, which is the potential's less what the bare slabs gain in DFT.", "check_against_measurements": {"summary": "The works were compared with published values for 30 pairs. The 6 pairs of solid elements, whose values rest on estimated surface energies, were 0.27 J/m² off (root mean square), but the 24 of a metal on a carbide, nitride or boride, mostly measured as liquid drops and then raised by 28% (the median by which the solid metals' calculated surface energies exceed their liquids' measured surface tensions), were 1.3 J/m² too high on average, and their differences hardly beat predicting none (1.15 against 1.26 J/m²). The work functions of 41 faces, nearly all of elements, were 0.31 eV off, and 0.11 eV too low on average. Works between other compounds, and the distance, are unchecked. About a fifth of the library was added after this comparison: most of its magnets, ordered alloys and semimetals, every crystal of over 24 atoms, and those with Pr, Nd or a noble gas.", "properties": {"work of separation": {"bar": "missed, with an error in a change of 1.18 J/m², against a bar of 0.45 and 1.44 for predicting no change", "least_change_taken_as_resolved": "1.45 J/m²"}, "contact potential": {"bar": "missed, with an error in a change of 0.41 eV, against a bar of 0.30 and 0.82 for predicting no change", "least_change_taken_as_resolved": "0.45 eV"}}}, "warnings": ["Nothing tests how far the two crystals would react in time, or whether this interface could be grown. Other faces, endings or oxygen contents can give very different values."], "caution": "Some of these results are doubtful; see the notes after them.", "substrate": {"formula": "Sc5Ge3", "space_group": "P6_3/mcm", "lattice_lengths_A": [7.926, 7.926, 5.889], "face": "(10-10)", "cells_in_the_ending": 1, "outer_planes_before_relaxing": "Ge₂, Sc₂ at 0.4 Å, Sc₂ at 1.0 Å, Sc₂Ge₂ at 2.7 Å", "on_the_relaxed_bare_face": "each element's outermost atom lies at a depth of 0.0 Å for Ge and 0.5 Å for Sc", "bare_work_function_eV": 4.6}, "film": {"formula": "TiIr3", "space_group": "Pm-3m", "lattice_lengths_A": [3.841, 3.841, 3.841], "face": "(100)", "cells_in_the_ending": 1, "outer_planes_before_relaxing": "Ir₂, TiIr at 1.9 Å", "on_the_relaxed_bare_face": "each element's outermost atom lies at a depth of 0.0 Å for Ir and 1.8 Å for Ti", "note": "The lattice lengths are the unstrained crystal's, and the bare levels the strained film's.", "bare_work_function_eV": 5.17}, "fit": "6 cells of TiIr₃(100) on 2 of Sc₅Ge₃(10-10), with [010] along [1-210], in 93.4 Å² and 136 atoms; the film is strained by +3.2% and +2.2% in the plane and −2.2% along its normal", "values": {"work_of_separation_J_per_m2": 5.03, "shortest_distance_across_A": 2.42, "contact_potential_eV": 0.58}, "standard_errors": {"work_of_separation_J_per_m2": 0.1, "contact_potential_eV": 0.72}, "definitions": {"work_of_separation_J_per_m2": "The energy to part the interface into two relaxed slabs, with the film still strained.", "shortest_distance_across_A": "The shortest distance between an atom of the substrate and one of the film.", "contact_potential_eV": "The film's work function less the substrate's, on the bare faces that join.", "standard_errors": "Rough allowances for tied endings, a field in a slab, charge in r²SCAN's bands or a semimetal's gap on the k-mesh. They aren't statistical, and leave out the method's own error."}, "search": ["the learned potential PET-MAD, with D3's dispersion, relaxed 48 placings of 6 pairs of endings, and has a work of separation of 5.15 J/m² for this one", "Sc₅Ge₃ ends, before relaxing and in one cell of its face, in Ge₂, Sc₂ at 0.4 Å, Sc₂ at 1.0 Å, Sc₂Ge₂ at 2.7 Å", "TiIr₃ ends, before relaxing and in one cell of its face, in Ir₂, TiIr at 1.9 Å"], "other_endings": ["in the same DFT with Sc₅Ge₃ ending in Sc₂, Sc₂ at 0.6 Å, Ge₂ at 1.0 Å, Ge₂ at 2.5 Å, which ranks 0.24 J/m² behind: contact potential +2.02 eV and work of separation 4.83 J/m², with a bare work function of 3.16 eV for Sc₅Ge₃ and Ir–Sc nearest across (its joined cell's furthest atom, of Ge, moved 1.04 Å)", "in the same DFT with Sc₅Ge₃ ending in Sc₂Ge₂, Sc₂ at 1.7 Å, Sc₂ at 2.3 Å, Ge₂ at 2.7 Å, which ranks 0.67 J/m² behind: contact potential +1.87 eV and work of separation 4.40 J/m², with a bare work function of 3.30 eV for Sc₅Ge₃ and Ir–Ge nearest across (its joined cell's furthest atom, of Sc, moved 1.49 Å; less sure, for a rearranged joined cell)", "another pair of endings ties with the first, in this ranking or in the potential's alone, so its values could have come first"], "bonding": "shortest distance across 2.42 Å (Ir–Ge, the film's atom first); contacts within 1.17 times their covalent radii and 0.7 Å of both atoms' shortest: Ir–Ge 17.1 per nm² at 2.42–2.73 Å, Ir–Sc 32.1 per nm² at 2.62–3.15 Å", "structure": {"cell_A": [[0.0, 7.926, 0.0], [-11.778, 0.0, 0.0], [0.0, 0.0, 38.4]], "symbols": "Ge Ge Sc Sc Sc Sc Sc Sc Ge Ge Sc Sc Sc Sc Ge Ge Ge Ge Sc Sc Sc Sc Sc Sc Ge Ge Sc Sc Sc Sc Ge Ge Ge Ge Sc Sc Sc Sc Sc Sc Ge Ge Sc Sc Sc Sc Ge Ge Ge Ge Sc Sc Sc Sc Sc Sc Ge Ge Sc Sc Sc Sc Ge Ge Ti Ir Ir Ir Ti Ir Ir Ir Ti Ir Ir Ir Ti Ir Ir Ir Ti Ir Ir Ir Ti Ir Ir Ir Ti Ir Ir Ir Ti Ir Ir Ir Ti Ir Ir Ir Ti Ir Ir Ir Ti Ir Ir Ir Ti Ir Ir Ir Ti Ir Ir Ir Ti Ir Ir Ir Ti Ir Ir Ir Ti Ir Ir Ir Ti Ir Ir Ir Ti Ir Ir Ir", "substrate_atoms": 64, "positions_from_the_learned_potential_A": [[-1.46, 5.65, 7.63], [-4.41, 2.27, 7.63], [-5.89, 0.0, 8.07], [-2.94, 7.92, 8.06], [-4.43, 4.88, 8.47], [-1.48, 3.04, 8.48], [-1.47, 5.88, 10.29], [-4.42, 2.04, 10.29], [-1.47, 0.91, 10.29], [-4.42, 7.02, 10.29], [-1.48, 3.02, 11.95], [-4.42, 4.9, 11.94], [-5.89, 0.0, 12.56], [-2.94, 0.0, 12.56], [-4.42, 2.4, 12.97], [-1.47, 5.52, 12.97], [-1.47, 1.56, 14.44], [-4.42, 6.37, 14.44], [-5.89, 3.96, 14.85], [-2.94, 3.96, 14.85], [-4.39, 0.9, 15.41], [-1.5, 6.99, 15.58], [-1.6, 2.01, 17.11], [-4.67, 5.81, 17.09], [-1.48, 4.81, 17.13], [-4.37, 2.97, 16.95], [-0.06, 7.87, 19.48], [-4.18, 0.47, 18.97], [-4.01, 3.72, 19.52], [-2.27, 6.05, 19.48], [-5.59, 5.97, 19.72], [-1.97, 1.91, 19.83], [-7.35, 5.65, 7.63], [-10.3, 2.27, 7.63], [-0.0, 0.0, 8.07], [-8.83, 7.92, 8.06], [-10.32, 4.88, 8.47], [-7.37, 3.04, 8.48], [-7.36, 5.88, 10.29], [-10.31, 2.04, 10.29], [-7.36, 0.91, 10.29], [-10.31, 7.02, 10.29], [-7.37, 3.02, 11.95], [-10.31, 4.9, 11.94], [0.0, 0.0, 12.56], [-8.83, 0.0, 12.56], [-10.31, 2.4, 12.97], [-7.36, 5.52, 12.97], [-7.36, 1.56, 14.44], [-10.31, 6.37, 14.44], [0.0, 3.96, 14.85], [-8.83, 3.96, 14.85], [-10.29, 0.94, 15.6], [-7.36, 7.03, 15.46], [-7.11, 2.09, 17.11], [-10.18, 5.93, 17.11], [-7.41, 4.92, 16.96], [-10.31, 3.14, 17.11], [-7.72, 7.51, 19.18], [-9.69, 1.85, 19.46], [-0.06, 3.96, 19.46], [-7.85, 4.17, 19.52], [-9.9, 5.95, 19.84], [-6.21, 1.95, 19.76], [-0.05, 7.9, 30.67], [-9.86, 1.95, 30.77], [-9.87, 7.9, 28.94], [-0.05, 1.95, 28.94], [-0.06, 7.9, 26.98], [-9.87, 1.95, 27.05], [-9.88, 7.9, 25.15], [-0.06, 1.95, 25.15], [-0.06, 7.9, 23.24], [-9.9, 1.95, 23.25], [-9.84, 7.93, 21.38], [-11.78, 1.95, 21.35], [-7.9, 7.9, 30.67], [-5.94, 1.95, 30.77], [-5.94, 7.9, 28.94], [-7.9, 1.95, 28.94], [-7.91, 7.9, 26.98], [-5.94, 1.95, 27.05], [-5.94, 7.9, 25.17], [-7.91, 1.96, 25.16], [-7.89, 7.92, 23.29], [-5.92, 1.94, 23.24], [-5.93, 7.89, 21.37], [-7.95, 1.95, 21.45], [-3.98, 7.9, 30.67], [-2.01, 1.95, 30.77], [-2.02, 7.9, 28.94], [-3.98, 1.95, 28.94], [-3.98, 7.9, 26.98], [-2.02, 1.95, 27.05], [-2.01, 7.9, 25.16], [-3.98, 1.95, 25.16], [-3.99, 7.89, 23.3], [-2.03, 1.96, 23.23], [-2.05, 7.87, 21.39], [-4.01, 1.91, 21.41], [-0.05, 3.94, 30.67], [-9.86, 5.91, 30.77], [-9.87, 3.94, 28.94], [-0.05, 5.91, 28.94], [-0.06, 3.94, 26.98], [-9.87, 5.92, 27.05], [-9.87, 3.94, 25.15], [-0.04, 5.92, 25.16], [-0.05, 3.93, 23.28], [-9.87, 5.91, 23.23], [-9.87, 3.9, 21.39], [-0.11, 5.91, 21.36], [-7.9, 3.94, 30.67], [-5.94, 5.91, 30.77], [-5.94, 3.94, 28.94], [-7.9, 5.91, 28.94], [-7.91, 3.94, 26.98], [-5.94, 5.92, 27.05], [-5.94, 3.94, 25.16], [-7.91, 5.92, 25.16], [-7.92, 3.91, 23.28], [-5.97, 5.93, 23.26], [-5.94, 3.95, 21.43], [-7.88, 5.95, 21.44], [-3.98, 3.94, 30.67], [-2.01, 5.91, 30.77], [-2.02, 3.94, 28.94], [-3.98, 5.91, 28.94], [-3.98, 3.94, 26.98], [-2.02, 5.92, 27.05], [-2.01, 3.93, 25.16], [-3.98, 5.92, 25.16], [-3.97, 3.94, 23.28], [-1.97, 5.92, 23.26], [-2.01, 3.96, 21.4], [-3.94, 5.9, 21.52]], "relaxed_positions_A": [[-1.46, 5.65, 7.63], [-4.41, 2.27, 7.63], [-5.89, 0.0, 8.07], [-2.94, 7.92, 8.06], [-4.43, 4.88, 8.47], [-1.48, 3.04, 8.48], [-1.47, 5.88, 10.29], [-4.42, 2.04, 10.29], [-1.47, 0.91, 10.29], [-4.42, 7.02, 10.29], [-1.48, 3.02, 11.95], [-4.42, 4.9, 11.94], [-5.89, 0.0, 12.56], [-2.94, 0.0, 12.56], [-4.42, 2.4, 12.97], [-1.47, 5.52, 12.97], [-1.47, 1.56, 14.44], [-4.42, 6.37, 14.44], [-5.89, 3.96, 14.85], [-2.94, 3.96, 14.85], [-4.42, 0.92, 15.45], [-1.49, 6.98, 15.61], [-1.58, 1.96, 17.14], [-4.68, 5.83, 17.12], [-1.51, 4.76, 17.12], [-4.38, 3.02, 16.95], [-0.04, 7.91, 19.52], [-4.15, 0.39, 19.17], [-4.0, 3.72, 19.54], [-2.17, 6.04, 19.49], [-5.68, 5.92, 19.81], [-1.96, 1.95, 19.88], [-7.35, 5.65, 7.63], [-10.3, 2.27, 7.63], [-0.0, 0.0, 8.07], [-8.83, 7.92, 8.06], [-10.32, 4.88, 8.47], [-7.37, 3.04, 8.48], [-7.36, 5.88, 10.29], [-10.31, 2.04, 10.29], [-7.36, 0.91, 10.29], [-10.31, 7.02, 10.29], [-7.37, 3.02, 11.95], [-10.31, 4.9, 11.94], [0.0, 0.0, 12.56], [-8.83, 0.0, 12.56], [-10.31, 2.4, 12.97], [-7.36, 5.52, 12.97], [-7.36, 1.56, 14.44], [-10.31, 6.37, 14.44], [0.0, 3.96, 14.85], [-8.83, 3.96, 14.85], [-10.29, 0.95, 15.62], [-7.37, 7.01, 15.45], [-7.1, 2.08, 17.12], [-10.22, 5.97, 17.14], [-7.41, 4.9, 16.95], [-10.25, 3.17, 17.13], [-7.68, 7.49, 19.15], [-9.66, 1.82, 19.47], [-0.01, 3.94, 19.47], [-7.86, 4.16, 19.53], [-9.87, 5.95, 19.88], [-6.16, 1.96, 19.81], [-0.03, 7.91, 30.68], [-9.84, 1.96, 30.78], [-9.84, 7.91, 28.95], [-0.03, 1.96, 28.95], [-0.04, 7.91, 26.99], [-9.85, 1.96, 27.06], [-9.85, 7.91, 25.18], [-0.04, 1.96, 25.19], [-0.03, 7.91, 23.28], [-9.86, 1.95, 23.28], [-9.82, 7.93, 21.41], [-11.76, 1.96, 21.4], [-7.88, 7.91, 30.68], [-5.91, 1.96, 30.78], [-5.92, 7.91, 28.95], [-7.88, 1.96, 28.95], [-7.89, 7.91, 26.99], [-5.92, 1.96, 27.06], [-5.92, 7.91, 25.19], [-7.89, 1.96, 25.18], [-7.87, 7.92, 23.32], [-5.92, 1.95, 23.28], [-5.92, 7.91, 21.41], [-7.93, 1.96, 21.45], [-3.96, 7.91, 30.68], [-1.99, 1.96, 30.78], [-1.99, 7.91, 28.95], [-3.95, 1.96, 28.95], [-3.96, 7.91, 26.99], [-1.99, 1.96, 27.06], [-1.99, 7.91, 25.18], [-3.96, 1.96, 25.18], [-3.97, 7.89, 23.32], [-2.0, 1.96, 23.26], [-2.02, 7.89, 21.41], [-3.99, 1.93, 21.46], [-0.03, 3.95, 30.68], [-9.84, 5.92, 30.78], [-9.84, 3.94, 28.95], [-0.03, 5.92, 28.95], [-0.04, 3.95, 26.99], [-9.85, 5.92, 27.06], [-9.85, 3.94, 25.17], [-0.03, 5.92, 25.19], [-0.03, 3.94, 23.3], [-9.84, 5.92, 23.26], [-9.85, 3.92, 21.43], [-0.08, 5.92, 21.4], [-7.88, 3.95, 30.68], [-5.91, 5.92, 30.78], [-5.92, 3.94, 28.95], [-7.88, 5.92, 28.95], [-7.89, 3.95, 26.99], [-5.92, 5.92, 27.06], [-5.92, 3.94, 25.18], [-7.88, 5.93, 25.18], [-7.89, 3.93, 23.31], [-5.93, 5.94, 23.28], [-5.92, 3.94, 21.46], [-7.85, 5.95, 21.45], [-3.96, 3.95, 30.68], [-1.99, 5.92, 30.78], [-1.99, 3.94, 28.95], [-3.95, 5.92, 28.95], [-3.96, 3.95, 26.99], [-1.99, 5.92, 27.06], [-1.99, 3.94, 25.17], [-3.95, 5.93, 25.18], [-3.95, 3.96, 23.31], [-1.98, 5.93, 23.28], [-1.99, 3.97, 21.43], [-3.91, 5.93, 21.46]], "largest_force_eV_per_A": 0.013}, "notes_on_the_results": {"warnings": ["The joined cell has rearranged, moving an atom of Sc in Sc₅Ge₃ by 2.2 Å, and another search could end elsewhere."]}, "run_times": ["structure search with the learned potential PET-MAD and D3 (136 atoms): 275 s on 16 vCPUs (AMD EPYC).", "r²SCAN+rVV10 relaxation of a slab in our DFT code, 7 runs (64 to 136 atoms): 45 to 907 s each on 16 vCPUs (AMD EPYC, Intel Xeon).", "r²SCAN+rVV10 single point of a slab in our DFT code, 3 runs (136 atoms): 205 to 378 s each on 60 vCPUs (AMD EPYC, Intel Xeon).", "r²SCAN+rVV10 single point of a slab in our DFT code, 4 runs (64 to 72 atoms): 73 to 182 s each on 16 vCPUs (AMD EPYC)."]}